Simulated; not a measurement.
{"formula": "Tl2GeSe3", "space_group": "P-1", "property": "infrared spectrum", "method": {"name": "r²SCAN+rVV10, from the harmonic vibrations at Γ and the Born charges, with the response to a field in r²SCAN", "program": "dft", "known_error": "In our tests of r²SCAN on 200 measured infrared and Raman lines of 41 crystals, half of the frequencies were within 1.6% and nine in ten within 7%, soft ones worst, but no intensity was compared with a measurement."}, "notes": ["By symmetry, the optical modes are 18Ag, seen in Raman spectra alone; and 15Au, seen in infrared spectra alone.", "Only a few kinds of bond are examined in naming a mode's motion, so it may also stretch others.", "The lines are at their harmonic, transverse frequencies. Stability away from Γ wasn't calculated. Intensities are areas, averaged over directions and for a mole of the formula as it's written. A relative one has the largest as 100, and is null where symmetry forbids the line. Only the main shares of the kinetic energy are given.", "The values leave out spin–orbit coupling.", "The remaining notes are on the crystal's structure and ground state.", "The gap in r²SCAN+rVV10 is typically 20 to 30% too narrow, by our tests."], "structure": {"cell": {"a": 6.893, "b": 6.885, "c": 8.728, "alpha": 91.09, "beta": 110.97, "gamma": 113.61}, "sites": [["Tl", "2i", 0.1126, 0.4422, 0.3322], ["Tl", "2i", 0.2503, 0.1778, 0.8938], ["Ge", "2i", 0.4318, 0.0483, 0.3126], ["Se", "2i", 0.2245, 0.9656, 0.4932], ["Se", "2i", 0.2357, 0.7755, 0.0794], ["Se", "2i", 0.4842, 0.6025, 0.7353]], "relaxed_in": "r²SCAN+rVV10", "starting_structure": "a calculated one from the Materials Project"}, "values": {"infrared_active_lines": 15, "strongest_line_cm-1": 257, "its_intensity_km_per_mol": 272, "total_intensity_km_per_mol": 1041, "highest_polar_longitudinal_frequency_cm-1": 313, "lines": [{"frequency_cm-1": 26, "symmetry": "Ag", "relative_intensity": null, "raman_active": true, "kinetic_energy": "Tl 87%"}, {"frequency_cm-1": 26, "symmetry": "Au", "relative_intensity": 0, "raman_active": false, "kinetic_energy": "Tl 89%"}, {"frequency_cm-1": 29, "symmetry": "Ag", "relative_intensity": null, "raman_active": true, "kinetic_energy": "Tl 92%"}, {"frequency_cm-1": 33, "symmetry": "Ag", "relative_intensity": null, "raman_active": true, "kinetic_energy": "Tl 65%, Se 33%"}, {"frequency_cm-1": 36, "symmetry": "Ag", "relative_intensity": null, "raman_active": true, "kinetic_energy": "Tl 71%, Se 28%"}, {"frequency_cm-1": 36, "symmetry": "Au", "relative_intensity": 17, "raman_active": false, "kinetic_energy": "Tl 61%, Se 30%"}, {"frequency_cm-1": 38, "symmetry": "Au", "relative_intensity": 21, "raman_active": false, "kinetic_energy": "Tl 57%, Se 34%"}, {"frequency_cm-1": 38, "symmetry": "Ag", "relative_intensity": null, "raman_active": true, "kinetic_energy": "Tl 75%, Se 24%"}, {"frequency_cm-1": 42, "symmetry": "Au", "relative_intensity": 5, "raman_active": false, "kinetic_energy": "Tl 84%"}, {"frequency_cm-1": 45, "symmetry": "Ag", "relative_intensity": null, "raman_active": true, "kinetic_energy": "Tl 64%, Se 33%"}, {"frequency_cm-1": 47, "symmetry": "Ag", "relative_intensity": null, "raman_active": true, "kinetic_energy": "Tl 86%"}, {"frequency_cm-1": 53, "symmetry": "Au", "relative_intensity": 13, "raman_active": false, "kinetic_energy": "Se 50%, Tl 44%"}, {"frequency_cm-1": 62, "symmetry": "Ag", "relative_intensity": null, "raman_active": true, "kinetic_energy": "Se 67%, Tl 25%", "motion": "turns Ge₂Se₆ groups"}, {"frequency_cm-1": 66, "symmetry": "Au", "relative_intensity": 2, "raman_active": false, "kinetic_energy": "Se 75%, Tl 16%", "motion": "bends Ge₂Se₆ groups"}, {"frequency_cm-1": 68, "symmetry": "Au", "relative_intensity": 28, "raman_active": false, "kinetic_energy": "Tl 51%, Se 41%"}, {"frequency_cm-1": 74, "symmetry": "Ag", "relative_intensity": null, "raman_active": true, "kinetic_energy": "Se 67%, Tl 17%, Ge 16%", "motion": "turns Ge₂Se₆ groups"}, {"frequency_cm-1": 75, "symmetry": "Au", "relative_intensity": 15, "raman_active": false, "kinetic_energy": "Se 76%, Tl 18%", "motion": "bends Ge₂Se₆ groups"}, {"frequency_cm-1": 86, "symmetry": "Ag", "relative_intensity": null, "raman_active": true, "kinetic_energy": "Se 93%", "motion": "bends Ge₂Se₆ groups"}, {"frequency_cm-1": 93, "symmetry": "Au", "relative_intensity": 20, "raman_active": false, "kinetic_energy": "Se 86%", "motion": "bends Ge₂Se₆ groups"}, {"frequency_cm-1": 99, "symmetry": "Ag", "relative_intensity": null, "raman_active": true, "kinetic_energy": "Se 83%", "motion": "bends Ge₂Se₆ groups"}, {"frequency_cm-1": 109, "symmetry": "Ag", "relative_intensity": null, "raman_active": true, "kinetic_energy": "Se 75%, Ge 20%", "motion": "bends Ge₂Se₆ groups"}, {"frequency_cm-1": 113, "symmetry": "Ag", "relative_intensity": null, "raman_active": true, "kinetic_energy": "Se 74%, Ge 21%", "motion": "bends Ge₂Se₆ groups"}, {"frequency_cm-1": 114, "symmetry": "Au", "relative_intensity": 44, "raman_active": false, "kinetic_energy": "Se 87%", "motion": "bends Ge₂Se₆ groups"}, {"frequency_cm-1": 123, "symmetry": "Au", "relative_intensity": 15, "raman_active": false, "kinetic_energy": "Se 87%", "motion": "bends Ge₂Se₆ groups"}, {"frequency_cm-1": 143, "symmetry": "Ag", "relative_intensity": null, "raman_active": true, "kinetic_energy": "Se 72%, Ge 28%", "motion": "bends Ge₂Se₆ groups"}, {"frequency_cm-1": 196, "symmetry": "Au", "relative_intensity": 9, "raman_active": false, "kinetic_energy": "Se 93%", "motion": "stretches Ge–Se"}, {"frequency_cm-1": 209, "symmetry": "Ag", "relative_intensity": null, "raman_active": true, "kinetic_energy": "Ge 55%, Se 45%", "motion": "stretches Ge–Se antisymmetrically"}, {"frequency_cm-1": 214, "symmetry": "Ag", "relative_intensity": null, "raman_active": true, "kinetic_energy": "Se 100%", "motion": "stretches Ge–Se symmetrically"}, {"frequency_cm-1": 257, "symmetry": "Au", "relative_intensity": 100, "raman_active": false, "kinetic_energy": "Ge 56%, Se 44%", "motion": "stretches Ge–Se"}, {"frequency_cm-1": 270, "symmetry": "Au", "relative_intensity": 24, "raman_active": false, "kinetic_energy": "Ge 61%, Se 39%", "motion": "stretches Ge–Se"}, {"frequency_cm-1": 293, "symmetry": "Ag", "relative_intensity": null, "raman_active": true, "kinetic_energy": "Ge 63%, Se 37%", "motion": "stretches Ge–Se"}, {"frequency_cm-1": 301, "symmetry": "Ag", "relative_intensity": null, "raman_active": true, "kinetic_energy": "Ge 63%, Se 37%", "motion": "stretches Ge–Se"}, {"frequency_cm-1": 301, "symmetry": "Au", "relative_intensity": 69, "raman_active": false, "kinetic_energy": "Ge 63%, Se 37%", "motion": "stretches Ge–Se antisymmetrically"}]}, "ground_state": {"method": "r²SCAN+rVV10", "program": "dft", "energy_above_hull_meV_per_atom": 0, "magnetic_order": "none"}, "notes_on_the_results": {"notes": ["The Born charges, as means over directions and each element's atoms, are 2.08 for Tl, 2.58 for Ge and −2.25 for Se. A line's dipole needn't follow from the mean Born charges, since their principal values run from 1.50 to 2.62 for Tl, from 1.31 to 3.69 for Ge and from −3.07 to −1.28 for Se."]}, "run_times": {"this_property": ["r²SCAN+rVV10 finite-difference Γ-point phonons with their ground state (12 atoms, 80 k-points): 3.3 min on 16 vCPUs (AMD EPYC).", "r²SCAN DFPT permittivity and Born charges with their ground state (12 atoms, 80 k-points, 180-point k-mesh for the density and further k-points of its own for the field's response): 4.5 min on 16 vCPUs (Intel Xeon).", "Together these used 2.1 vCPU-hours."]}}